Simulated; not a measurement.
{"formula": "LaY7O12", "space_group": "C2/c", "property": "doping limits", "method": {"name": "r²SCAN supercells of the charged native defects, at one k-point, corrected for their size, and set against HSE06's band edges", "program": "VASP 6.6.1, with our DFT code for the band edges and the permittivity, and pydefect 0.10.1 for the correction", "known_error": "Where two crystals' limits differed by 0.75 eV or more, the one with the lower value had reached the higher measured carrier density in 26 of 26 p-type pairs, mostly against three oxides, and 36 of 47 n-type ones, and in wide gaps the limits can be too hopeful by 0.7 eV or more."}, "notes": ["The limits are from vacancies of La, Y and O; interstitial La, Y and O; the antisites O on La, O on Y, La on O and Y on O. Of the sites of Y and O, only three each were calculated. Net charges are in brackets, with any spin. With its electrons paired, each is taken at its usual charges, or, if it has none, at growing charges of both signs, up to one that is too great for it, and beyond 4 only as far as its ions' full charges lead. Unpaired electrons are tried where one of those states has a level for them. A listed state needn't be the defect's stable one anywhere in the gap, and at a high charge may include carriers that the host traps beside it. The supercell has 80 atoms, and its images lie 10.7 Å apart. There, at one mean-value k-point, away from Γ, VASP relaxed 118 defect structures with PBEsol, and then, with r²SCAN, each defect's best at each charge that it held. A relaxation stops, often at its first step in the second functional, once it is predicted to gain under 4 meV more in the first or 8 meV in the second, and that gain is counted. One that runs out of steps may have up to 50 meV left. The size correction (after Kumagai and Oba) uses a static permittivity of 13.7 to 13.8 by axis.", "A limit is the Fermi level at which the first of these native defects costs nothing, and says nothing of whether a dopant dissolves or is shallow.", "The remaining notes are on the crystal's structure and ground state.", "The gap in r²SCAN is typically 20 to 30% too narrow, by our tests."], "caution": "Some of these results are doubtful; see the notes after them.", "values": {"host_band_gap_eV": 5.57, "p_type_limit_above_valence_band_eV": 0.68, "n_type_limit_below_conduction_band_eV": 0.27, "growth_for_these_limits": "the best for each doping", "are_only_lower_bounds": true}, "structure": {"cell": {"a": 15.083, "b": 10.706, "c": 10.697, "beta": 134.75}, "sites": [["La", "4a", 0, 0, 0], ["Y", "4b", 0, 0.5, 0], ["Y", "4e", 0, 0.2235, 0.25], ["Y", "4e", 0, 0.7151, 0.25], ["Y", "8f", 0.2194, 0.2513, 0.721], ["Y", "8f", 0.2463, 0.4982, 0.5269], ["O", "8f", 0.0967, 0.3718, 0.4577], ["O", "8f", 0.1067, 0.1333, 0.7555], ["O", "8f", 0.1278, 0.3584, 0.0296], ["O", "8f", 0.1333, 0.1453, 0.2381], ["O", "8f", 0.1407, 0.404, 0.7699], ["O", "8f", 0.1463, 0.107, 0.5146]], "relaxed_in": "r²SCAN", "starting_structure": "an ordered model of a disordered alloy, made by putting other elements into a structure from the Materials Project or the Crystallography Open Database and relaxing it with the learned potential PET-OMat"}, "ground_state": {"method": "r²SCAN", "program": "our DFT code", "energy_above_hull_meV_per_atom": 13, "magnetic_order": "none"}, "notes_on_the_results": {"notes": ["Aligned by the mean electrostatic potential, HSE06's valence-band top lies 0.72 eV below r²SCAN's, and its conduction-band bottom 0.23 eV above r²SCAN's, whose gap is 4.61 eV with the supercell's settings. The chemical potentials are bounded by the crystal's competing phases, calculated in our DFT code with r²SCAN at 0 K, and by O₂ at 1000 K and 1 bar, with free energies from CODATA and the NIST-JANAF tables. Any lower form of its own formula is ignored. These energies put the crystal 13 meV per atom above its competing phases of other formulas, which is within the functional's error, so it is taken as level with them, which narrows the chemical potentials' range or fixes them.", "p-type limit: 0.68 eV, counted from the valence-band top into the gap. With the Fermi level there, the O vacancy (2+) costs nothing. This is with chemical potentials, counted from the elements at 0 K, of −7.56 eV for La, −8.03 eV for Y and −1.10 eV for O, in equilibrium with O₂ gas at 1000 K and 1 bar, solid La₂O₃ from the Materials Project and solid Y₂O₃ from the Materials Project.", "In that growth, with the Fermi level at the valence-band top, the formation energies, in the order in which the donors would pin it, are −1.37 eV for the O vacancy (2+), −0.59 eV for interstitial Y (3+), −0.50 eV for interstitial La (3+), −0.73 eV for La on O (5+), 1.35 eV for Y on O (5+), 1.71 eV for La on O (4+, spin 1/2), 2.97 eV for Y on O (4+, spin 1/2), 1.67 eV for the O vacancy (+, spin 1/2), 3.69 eV for interstitial Y (2+, spin 1/2), 5.80 eV for Y on O (3+), 3.90 eV for interstitial La (2+, spin 1/2), 6.84 eV for La on O (3+), 5.01 eV for O on Y (2+, spin 3/2), 9.66 eV for Y on O (2+, spin 1/2), 10.55 eV for La on O (2+, spin 1/2), 5.69 eV for O on Y (+, spin 1), 6.11 eV for O on La (+, spin 1), 14.09 eV for Y on O (+, spin 1) and 14.81 eV for La on O (+, spin 1). Around the O vacancy (2+), its 4 nearest Y (at first 2.27 to 2.37 Å away) move about 0.25 Å outwards.", "n-type limit: 0.27 eV, counted from the conduction-band bottom into the gap. With the Fermi level there, interstitial O (2−) costs nothing. This is with chemical potentials, counted from the elements at 0 K, of 0.00 eV for La, −0.47 eV for Y and −6.14 eV for O, in equilibrium with elemental La, solid La₂O₃ from the Materials Project and solid Y₂O₃ from the Materials Project.", "In that growth, with the Fermi level at the conduction-band bottom, the formation energies, in the order in which the acceptors would pin it, are −0.53 eV for interstitial O (2−), 1.43 eV for the La vacancy (3−), 1.46 eV for the Y vacancy (3−), 2.64 eV for O on La (5−), 2.90 eV for O on Y (5−), 5.40 eV for O on La (4−, spin 1/2), 5.66 eV for O on Y (4−, spin 1/2), 6.09 eV for La on O (4−, spin 1/2), 5.53 eV for Y on O (3−), 5.83 eV for La on O (3−, spin 1), 7.94 eV for O on Y (3−), 8.03 eV for O on La (3−), 5.41 eV for the La vacancy (2−, spin 1/2), 5.47 eV for Y on O (2−, spin 1/2), 5.53 eV for the Y vacancy (2−, spin 1/2), 5.78 eV for La on O (2−, spin 1/2), 3.31 eV for interstitial O (−, spin 1/2), 5.72 eV for Y on O (−), 11.50 eV for O on Y (2−, spin 1/2), 11.72 eV for O on La (2−, spin 1/2), 5.97 eV for La on O (−), 15.13 eV for O on Y (−) and 15.56 eV for O on La (−). Where a defect costs more at a greater charge, by these energies it never takes that charge with the Fermi level in the gap. Interstitial O (2−) has 3 Y at 2.22 Å, 1 La at 2.33 Å and 3 O at 2.60 to 2.65 Å.", "HSE06 often falls short in a gap this wide. DD-RSH-CAM, a hybrid whose exact exchange follows the crystal's screening in r²SCAN, puts the band edges 6.9 eV apart, by our DFT code and without spin–orbit coupling. In oxides that is often 0.5 eV or more too wide. With its edges in place of HSE06's, the same defects would give a p-type limit of 1.68 eV and an n-type limit of 0.63 eV. In our tests on four oxides and nitrides, published n-type limits lay within about 0.2 eV of DD-RSH-CAM's, and three p-type ones between the two hybrids'.", "O on La (3+), O on La (2+) and O on Y (3+) are left out, since each doesn't hold that charge here, and takes electrons from the valence band or from distant atoms. Whether a defect holds a charge was tested only in PBEsol or r²SCAN, so a state that is left out might be held with the Fermi level between r²SCAN's band edge and HSE06's. The p-type limit lies beyond r²SCAN's own band edge, so such a state could pin the Fermi level sooner. One of the runs for each of O on Y (3−) and O on Y (5−) gave no usable energy, so a cheaper form may have been missed.", "A separate study of Y on La found a state at a charge of −1 that isn't counted here. In the same growth it would put the n-type limit at 0.67 eV, so the one that is given may be too hopeful."]}, "run_times": {"this_property": ["Our DFT code, r²SCAN single point (40 atoms, 24 k-points): 9 s on 16 vCPUs (AMD EPYC).", "Our DFT code, HSE06 single point with band energies (40 atoms, 2×2×2 k-mesh, bands at 3 k-points): 4.6 min on 16 vCPUs (AMD EPYC).", "Our DFT code, r²SCAN single point with band energies (40 atoms, 32 k-points, bands at 4 k-points): 17 s on 16 vCPUs (AMD EPYC).", "Our DFT code, r²SCAN DFPT Γ-point phonons, permittivity and Born charges with their ground state (40 atoms, 24 k-points, further k-points of its own for the field's response): 3.0 min on 16 vCPUs (AMD EPYC).", "pydefect, finite-size charge corrections, 163 runs: 2 to 3 s each on 4 vCPUs, summing to 6.5 min.", "Our DFT code, r²SCAN DFPT permittivity and Born charges with their ground state (40 atoms, 24 k-points, further k-points of its own for the field's response): 39 s on 16 vCPUs (AMD EPYC).", "Our DFT code, RPA@r²SCAN dielectric matrix at one q-point with its ground state (40 atoms, 1 k-point, 2,559 empty bands, 100 eV screening cutoff): 77 s on 16 vCPUs (AMD EPYC).", "Our DFT code, DD-RSH-CAM single point (40 atoms, 2×2×2 k-mesh): 3.0 min on 16 vCPUs (AMD EPYC).", "Our DFT code, DD-RSH-CAM's screened stand-in single point with band energies (40 atoms, 2×2×2 k-mesh, bands at 3 k-points): 4.9 min on 16 vCPUs (AMD EPYC).", "Its runs, timed or not, include those on the perfect crystal, and any on an element, but not those behind its hull of competing phases."]}}